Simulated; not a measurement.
{"formula": "Sc3HfIn", "space_group": "P2_1/m", "property": "altermagnetism and spin splitting", "method": {"name": "r²SCAN", "program": "dft", "known_error": "Its classing of a given order agreed with a second analysis for all 137 antiferromagnets in our tests, so it is as sure as the calculated order and structure."}, "notes": ["The values leave out spin–orbit coupling.", "The remaining notes are on the crystal's structure and ground state.", "r²SCAN can give a metal moments that are too large, or that the real one lacks, and can choose the wrong order."], "caution": "The crystal's structure or ground state is in some doubt; see the notes after the results.", "values": {"is_altermagnet": false, "largest_spin_moment_within_a_sphere_μB": 0.42}, "structure": {"cell": {"a": 5.653, "b": 5.097, "c": 8.379, "beta": 107.94}, "sites": [["Sc", "2e", 0.1433, 0.25, 0.098], ["Sc", "2e", 0.3323, 0.25, 0.4997], ["Sc", "2e", 0.7502, 0.25, 0.2835], ["Hf", "2e", 0.5071, 0.25, 0.8932], ["In", "2e", 0.9151, 0.25, 0.6949]], "relaxed_in": "r²SCAN", "starting_structure": "a calculated one from the Alexandria database"}, "ground_state": {"method": "r²SCAN", "program": "dft", "energy_above_hull_meV_per_atom": 76, "magnetic_order": "antiferromagnetic", "kind_of_order_is_decided_in_this_method": false}, "notes_on_the_results": {"notes": ["In the calculated order, spins are parallel out to 3.08 Å, and opposed in all of the Hf–Hf pairs at 3.13 Å and in all of the Hf–Sc3 pairs at 3.13 Å. An element's sites are numbered as they come in the structure. The real crystal's pattern can be another.", "It isn't an altermagnet, since a translation takes one spin's atoms to the other's, which makes the two spins' bands the same at every k-point. None of the orders that were searched is one.", "The remaining notes are on the crystal's structure and ground state.", "The magnetic order is undecided, since the lowest states are too close to rank with confidence."]}}